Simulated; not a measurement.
{"series": "W(110) | 7 atomic planes of Ta-terminated rock-salt TaN(111) | another conductor", "what_changes": "that conductor, and with it the match of the lattices", "about": "These values are gathered from the members' own records, and the series may have further members that aren't given here. A pair of members is compared in the methods that have both. The methods disagree on it if two put it in opposite orders, each by more than any stated margin, and it's otherwise too close to tell if one is within that margin. Signs are counted likewise. A percentage is null where the mean size is within the margin. Agreement between methods doesn't show that they're right.", "quantities": [{"quantity": "the specific resistance at 300 K, in fΩ m²", "methods_and_checks": ["Landauer transmission at zero bias between perfect leads, by plane-wave DFT, with every method on one structure. The value is 1/G − (1/G₁ + 1/G₂)/2, where G₁ and G₂ are the ballistic conductances of the two leads alone. This method missed its lab check. On sharp joins of 27 pairs of elemental metals, the main method differed from the resistances measured in cold, mostly sputtered multilayers by a factor of 1.8 on average, with 16 too high, and several off by over threefold. A magnet counted by a quarter of the sum of its two spins' resistances. Without the 4 pairs that mix most in those samples the mean factor was 1.6. Where two pairs' measurements differ by over 75%, it ordered them rightly 83% of the time. Through a layer of h-BN it was many orders of magnitude under the one measurement, whose transferred sheet may not have been in clean contact. We found no usable measurement for a conducting liner, a residue or a compound's join."], "members": [{"member": "Cu(111)", "note": "10:9:12 cells of W:TaN:Cu, with their closest rows of metal atoms 0° and 29° apart and strains of up to 4.1%. Other forms, in r²SCAN: 3.38 (0.03 J/m² higher). These values are for the TaN's ideal Ta face. The lowest form that we found with N moved out from beneath such a face (1 N at the lower face and 3 N at the upper face, where each plane has 9 sites) is 0.37 J/m² lower in r²SCAN (4% of the two interfaces' summed works). Its resistance in fΩ m² is 3.54 in r²SCAN, 3.21 in PBEsol and 3.81 in LAK.", "r²SCAN": 3.38, "PBEsol": 3.13, "LAK": 3.59}, {"member": "W(110)", "note": "6:5:6 cells of W:TaN:W, with their closest rows of metal atoms 19° apart and strains of up to 1.3%. These values are for the TaN's ideal Ta face. The lowest form that we found with N moved out from beneath such a face (2 N at the lower face and 2 N at the upper face, where each plane has 5 sites) is 0.83 J/m² lower in r²SCAN (7% of the two interfaces' summed works). Its resistance in fΩ m² is 4.09 in r²SCAN, 3.66 in PBEsol and 4.54 in LAK.", "r²SCAN": 2.93, "PBEsol": 2.7, "LAK": 3.22, "PBEsol+SOC": 3.11}], "agreement": {"margin": 0.02, "all methods": {"on_each_member's_sign": {"agree": 2, "disagree": 0}, "on_each_pair's_order": {"agree": 1, "disagree": 0}}, "PBEsol against r²SCAN": {"on_each_member's_sign": {"agree": 2, "disagree": 0}, "on_each_pair's_order": {"agree": 1, "disagree": 0}, "mean_difference": -0.24, "mean_absolute_difference_as_percent_of_the_mean_size": 7.6, "mean_absolute_difference_in_changes_between_members_as_percent_of_their_mean_size": 4.4}, "LAK against r²SCAN": {"on_each_member's_sign": {"agree": 2, "disagree": 0}, "on_each_pair's_order": {"agree": 1, "disagree": 0}, "mean_difference": 0.25, "mean_absolute_difference_as_percent_of_the_mean_size": 7.9, "mean_absolute_difference_in_changes_between_members_as_percent_of_their_mean_size": 17.8}}}, {"quantity": "the work of adhesion (the least, where several interfaces were parted), in J/m²", "methods_and_checks": ["Plane-wave DFT, at 0 K, with the other methods as single points. Works of adhesion missed our lab check, on 12 similar pairs, nearly all with Cu. Clean cells at 0 K differed from the measurements, most of which were made hot, by 99% of their size on average (10 too high)."], "members": [{"member": "Cu(111)", "note": "10:9:12 cells of W:TaN:Cu, with their closest rows of metal atoms 0° and 29° apart and strains of up to 4.1%. These values are for the TaN's ideal Ta face. The lowest form that we found with N moved out from beneath such a face (1 N at the lower face and 3 N at the upper face, where each plane has 9 sites) is 0.37 J/m² lower in r²SCAN (4% of the two interfaces' summed works). Parting that form where it has such N takes 5.91 and 2.54 J/m² in r²SCAN, counted to bare TaN that keeps the moved N, and not to the ideal bare face, which mostly lies higher.", "r²SCAN": 3.96, "PBEsol": 4.15, "RPBE": 3.2}, {"member": "W(110)", "note": "6:5:6 cells of W:TaN:W, with their closest rows of metal atoms 19° apart and strains of up to 1.3%. These values are for the TaN's ideal Ta face. The lowest form that we found with N moved out from beneath such a face (2 N at the lower face and 2 N at the upper face, where each plane has 5 sites) is 0.83 J/m² lower in r²SCAN (7% of the two interfaces' summed works). Parting that form where it has such N takes 4.03 J/m² in r²SCAN, counted to bare TaN that keeps the moved N, and not to the ideal bare face, which mostly lies higher.", "r²SCAN": 5.53, "PBEsol": 5.66, "RPBE": 4.85}], "agreement": {"margin": 0.05, "all methods": {"on_each_member's_sign": {"agree": 2, "disagree": 0}, "on_each_pair's_order": {"agree": 1, "disagree": 0}}, "PBEsol against r²SCAN": {"on_each_member's_sign": {"agree": 2, "disagree": 0}, "on_each_pair's_order": {"agree": 1, "disagree": 0}, "mean_difference": 0.16, "mean_absolute_difference_as_percent_of_the_mean_size": 3.4, "mean_absolute_difference_in_changes_between_members_as_percent_of_their_mean_size": 3.8}, "RPBE against r²SCAN": {"on_each_member's_sign": {"agree": 2, "disagree": 0}, "on_each_pair's_order": {"agree": 1, "disagree": 0}, "mean_difference": -0.72, "mean_absolute_difference_as_percent_of_the_mean_size": 15.2, "mean_absolute_difference_in_changes_between_members_as_percent_of_their_mean_size": 5.1}}}]}